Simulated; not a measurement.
{"formula": "Sr2InSbTe5", "space_group": "Cmc2_1", "property": "electric field gradients and quadrupole couplings", "method": {"name": "r²SCAN+rVV10", "program": "dft", "known_error": "In our tests on 74 crystals, 83 quadrupole couplings of various elements lay typically 10% from the measured ones, and within 25% four times in five, though small ones can be far off."}, "notes": ["The gradients are for atoms at rest. Vzz is the tensor's principal value of largest size. A coupling is the size of eQVzz/h, for the isotope's tabulated quadrupole moment Q (Stone, IAEA, INDC(NDS)-0833, 2021). A site's number counts its element's sites in the structure's order.", "Spin–orbit coupling is left out, which can move the gradients at and beside In, Sb and Te. In our tests it moved some heavy elements' by next to nothing, and Bi's in Bi₂Se₃ by over half.", "The remaining notes are on the crystal's structure and ground state.", "Without spin–orbit coupling, a narrow gap in r²SCAN+rVV10 of a compound of Sb, Te, Hg or Tl can be too wide as well as too narrow."], "caution": "Some of these results are doubtful; see the notes after them.", "values": {"sites": {"Sr1": {"Vzz_1e21_V_per_m2": -2.99, "asymmetry": 0.54, "isotope": "87Sr", "quadrupole_coupling_size_MHz": 22.0, "highest_NQR_line_MHz": 3.59}, "Sr2": {"Vzz_1e21_V_per_m2": 1.75, "asymmetry": 0.95, "isotope": "87Sr", "quadrupole_coupling_size_MHz": 12.9, "highest_NQR_line_MHz": 1.98}, "In": {"Vzz_1e21_V_per_m2": 6.27, "asymmetry": 0.76, "isotope": "115In", "quadrupole_coupling_size_MHz": 117, "highest_NQR_line_MHz": 18.5}, "Sb": {"Vzz_1e21_V_per_m2": -7.78, "asymmetry": 0.07, "Vzz_axis": "at 14° to its shortest bond (to Te)", "isotope": "121Sb", "quadrupole_coupling_size_MHz": 102, "highest_NQR_line_MHz": 30.6}, "Te1": {"Vzz_1e21_V_per_m2": -28.6, "asymmetry": 0.66}, "Te2": {"Vzz_1e21_V_per_m2": -34.3, "asymmetry": 0.26}, "Te3": {"Vzz_1e21_V_per_m2": 13.4, "asymmetry": 0.28}, "Te4": {"Vzz_1e21_V_per_m2": 41.9, "asymmetry": 0.23}, "Te5": {"Vzz_1e21_V_per_m2": 32.7, "asymmetry": 0.07}}}, "structure": {"cell": {"a": 4.462, "b": 19.882, "c": 13.772}, "sites": [["Sr", "4a", 0, 0.1114, 0], ["Sr", "4a", 0, 0.1277, 0.3703], ["In", "4a", 0, 0.4361, 0.2382], ["Sb", "4a", 0, 0.216, 0.6605], ["Te", "4a", 0, 0.048, 0.6178], ["Te", "4a", 0, 0.2799, 0.0119], ["Te", "4a", 0, 0.3056, 0.3228], ["Te", "4a", 0, 0.3594, 0.6824], ["Te", "4a", 0, 0.4959, 0.9115]], "relaxed_in": "r²SCAN+rVV10", "starting_structure": "a calculated one from the Alexandria database"}, "ground_state": {"method": "r²SCAN+rVV10", "program": "dft", "energy_above_hull_meV_per_atom": 17, "magnetic_order": "none"}, "notes_on_the_results": {"notes": ["Among the atoms of Sb, Vzz lies along 2 different directions.", "By Löwdin's projections, Sb's p orbital along the axis of Vzz holds 0.90 electrons, and the two across it 0.87 each on average. These counts move charge from anions to cations, so they compare only between sites with like neighbours, and to about 0.03 electron. In our tests an imbalance of under 0.2 electron followed the gradient poorly.", "Where the asymmetry is near 1, Vzz's sign and axis say little."]}, "run_times": {"this_property": ["r²SCAN+rVV10 single point with electric field gradients (18 atoms, 80 k-points): 32 s on 16 vCPUs (AMD EPYC).", "r²SCAN+rVV10 single point (18 atoms, 80 k-points): 37 s on 16 vCPUs (AMD EPYC).", "Together these used 18 vCPU-minutes."]}}